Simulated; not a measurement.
{"formula": "Sr3Ag3In8", "space_group": "Immm", "property": "Bader charges", "method": {"name": "r²SCAN, with Bader's analysis of the density", "program": "our DFT code", "known_error": "In our tests on over 100 crystals, our DFT code's and VASP's mean charges of an element differed by 0.01 e in the median, and by about 0.3 e at most, in perchlorates, where our DFT code's match a calculation with all the electrons."}, "notes": ["Sites are numbered by element in the order of the structure's list, and are given only where an element's atoms differ by 0.05 e or more.", "A Bader charge is not an oxidation state: in a salt it's usually smaller, and in an alloy it also counts how the atoms share the space.", "Our own script averages the atoms' charges, and gives any maximum of the density on a bond between two like atoms of a non-metal or metalloid to those atoms.", "Electrons between the atoms, as in an electride, count as an atom's unless the density has a maximum there."], "structure": {"cell": {"a": 4.799, "b": 10.915, "c": 13.82}, "sites": [["Sr", "2a", 0, 0, 0], ["Sr", "4i", 0, 0, 0.3038], ["Ag", "2d", 0.5, 0, 0.5], ["Ag", "4h", 0, 0.1846, 0.5], ["In", "8l", 0, 0.2883, 0.1297], ["In", "8l", 0, 0.3642, 0.3427]], "relaxed_in": "r²SCAN", "starting_structure": "a calculated one from the Alexandria database"}, "values": {"mean_charges_e": {"Sr": 1.35, "Ag": -0.43, "In": -0.34}, "charges_of_unlike_sites_e": {"In1": -0.24, "In2": -0.45}, "mean_basin_volumes_Å3": {"Sr": 20.4, "Ag": 23.7, "In": 28.7}}, "ground_state": {"method": "r²SCAN", "program": "our DFT code", "energy_above_hull_meV_per_atom": 12, "magnetic_order": "none"}, "run_times": {"this_property": ["Our DFT code, r²SCAN single point with Bader charges (14 atoms, 288 k-points): 16 s on 16 vCPUs (AMD EPYC)."]}}